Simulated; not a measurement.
{"formula": "BiMn(AsO4)2", "space_group": "I-4m2", "property": "relaxed structure and formation energy", "method": {"name": "r²SCAN+U (U = 1.7 eV on Mn)", "program": "dft", "known_error": "On oxides and halides with a U in our tests, it missed measured formation enthalpies by 0.03 eV per atom and volumes by 1% on average. Its competing phases and elements may have used any of our builds. Put on one zero, their energies agreed within 0.13 meV per atom in nine of ten, but about one magnetic run in fifty ended in another state."}, "notes": ["A learned potential took the relaxation's first steps, and DFT finished it. No distortion of lower symmetry was looked for, except any that an order of spins or orbitals brings, so the crystal may be unstable against one.", "The values with spin–orbit coupling rest on a further run, with no atom moved and the spins started along c. All the others leave it out. In our tests on four compounds of Pb, formation energies lay 0.12 eV per atom below measured enthalpies on average without the coupling, and 0.03 below with it.", "The hull is built from a list of measured and predicted phases of these elements, in the same method. Most of those were relaxed by a learned potential and then loosely by DFT, which in a few left the potential's cell as it was.", "The energies of the metals with a U, and of O₂, F₂ and Cl₂, each have a shift that is fitted to measured formation enthalpies.", "The states at the Fermi level are averaged over about 0.1 eV.", "A label such as As1 counts that element's sites, in the structure's order.", "Our list of phases has no other structure of this formula, so none was compared.", "r²SCAN+U can choose the wrong magnetic order, or give one to a crystal that really has none."], "caution": "Some of these results are doubtful; see the notes after them.", "structure": {"cell": {"a": 6.959, "c": 6.299}, "sites": [["Bi", "2a", 0, 0, 0], ["Mn", "2c", 0, 0.5, 0.25], ["As", "2b", 0, 0, 0.5], ["As", "2d", 0, 0.5, 0.75], ["O", "8i", 0.1856, 0, 0.6756], ["O", "8i", 0.3211, 0, 0.0685]], "relaxed_in": "r²SCAN+U (U = 1.7 eV on Mn)", "before_relaxation": {"source": "a calculated one from the Alexandria database", "space_group": "I-4m2", "cell": {"a": 7.103, "c": 6.359}, "sites": [["Bi", "2a", 0, 0, 0], ["Mn", "2c", 0, 0.5, 0.25], ["As", "2b", 0, 0, 0.5], ["As", "2d", 0, 0.5, 0.75], ["O", "8i", 0.1841, 0, 0.6788], ["O", "8i", 0.3221, 0, 0.0651]]}}, "values": {"formation_energy_eV_per_atom": -1.464, "energy_above_hull_meV_per_atom": 146, "band_gap_eV": 0.0, "states_at_fermi_level_per_eV_per_atom": 0.32, "unenhanced_sommerfeld_coefficient_mJ_per_K2_per_mol_of_atoms": 0.75, "density_g_per_cm3": 5.9, "volume_Å3_per_atom": 12.71, "magnetic_order": "ferromagnetic", "kind_of_order_is_decided_in_this_method": false, "net_moment_μB_per_formula_unit": 4.67, "formation_energy_with_spin_orbit_eV_per_atom": -1.417, "band_gap_with_spin_orbit_eV": 0.0, "states_at_fermi_level_with_spin_orbit_per_eV_per_atom": 0.32, "dimensions_of_bonding": 3, "is_polar": false, "nearest_neighbours_Å": {"As–O": 1.69, "Mn–O": 2.24, "Bi–O": 2.28}, "neighbours": {"Bi": "8 O (4 at 2.28 and 4 at 2.42 Å)", "Mn": "8 O (4 at 2.24 and 4 at 2.36 Å)", "As1": "4 O at 1.70 Å [AsO₄ tetrahedron, angles 99 to 115°]", "As2": "4 O at 1.69 Å [AsO₄ tetrahedron, angles 95 to 117°]", "O1": "1 As at 1.70 Å, 1 Mn at 2.24 Å and 1 Bi at 2.42 Å", "O2": "1 As at 1.69 Å, 1 Bi at 2.28 Å and 1 Mn at 2.36 Å"}, "shortest_distances_of_other_pairs_Å": {"Bi–Mn": 3.82}, "lowest_mixture_of_other_formulas": [{"formula": "MnAs2O6", "space_group": "P-31m", "share_of_atoms": 0.375, "formation_energy_eV_per_atom": -1.639, "structure_is_from": "the Materials Project"}, {"formula": "BiMnAsO6", "space_group": "P312", "share_of_atoms": 0.375, "formation_energy_eV_per_atom": -1.637, "structure_is_from": "our own calculations"}, {"formula": "BiAsO4", "space_group": "I4_1/a", "share_of_atoms": 0.25, "formation_energy_eV_per_atom": -1.529, "structure_is_from": "the Materials Project"}], "energy_above_that_mixture_meV_per_atom": 146}, "notes_on_the_results": {"notes": ["Through its 8 O, Bi shares edges with 4 Mn and 2 As, and corners with 4 As. Through its 8 O, Mn shares edges with 4 Bi and 2 As, and corners with 4 As. Through its 4 O, As1 shares edges with 2 Bi, and corners with 4 Mn. Through its 4 O, As2 shares edges with 2 Mn, and corners with 4 Bi.", "The formation energy is relative to rhombohedral Bi, Mn's fitted energy, black As (not its usual form) and O₂'s fitted energy.", "The magnetic order is undecided, since the lowest states are too close to rank with confidence.", "Occupations of the d shells' natural orbitals, out of 1 for each spin, with U = 1.7 eV on Mn: Mn, majority 1.00, 0.99 × 3, 0.90 and minority 0.07, 0.05 × 3, 0.03.", "The electrons with a U may settle in several states, and this is the lowest that a search found in this cell.", "Its Fermi level lies about 0.5 eV below a gap of about 3.5 eV, with 1 hole between them for every 12 atoms.", "The crystal comes out as a metal with its U, which suits insulators: a U favours moments, and an order of charges or orbitals that would open a gap can be missed."]}, "run_times": {"relaxation_and_ground_state": ["The learned potential PET-OMat, first guess at the structure, which DFT may not use (12 atoms): 9 s on 4 vCPUs (Intel Xeon).", "r²SCAN+U single point, 13 runs (spin-polarised): from 8 s (12 atoms, 32 k-points, light settings) to 25 s (12 atoms, 256 k-points, light settings) on 4 vCPUs (AMD EPYC), summing to 3.1 min.", "r²SCAN+U single point, 5 runs (spin-polarised): from 11 s (48 atoms, 3×3×3 k-mesh, light settings) to 30 s (48 atoms, 64 k-points, light settings) on 16 vCPUs (AMD EPYC), summing to 92 s.", "r²SCAN+U search for the lowest filling of the orbitals, 2 runs (12 atoms, 3×3×3 k-mesh, spin-polarised, light settings): 12 s each on 4 vCPUs (AMD EPYC).", "r²SCAN+U relaxation, 3 runs (12 atoms, spin-polarised): from 23 s (256 k-points, 6 steps) to 36 s (576 k-points, 4 steps) on 16 vCPUs (AMD EPYC), summing to 89 s.", "r²SCAN+U single point with band energies (12 atoms, 576 k-points, bands at 146 k-points, spin-polarised): 35 s on 16 vCPUs (AMD EPYC).", "r²SCAN+U single point with density of states (12 atoms, 5×5×5 k-mesh, 10×10×10 k-mesh for the density of states, spin-polarised): 16 s on 16 vCPUs (AMD EPYC).", "r²SCAN+U+SOC single point with density of states (12 atoms, 5×5×5 k-mesh, 10×10×10 k-mesh for the density of states): 24 s on 16 vCPUs (AMD EPYC).", "Together these used 83 vCPU-minutes."]}}